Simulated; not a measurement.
{"material": "Ca5Au3", "space_group": "I4/mcm (140)", "method": "Plane-wave PAW DFT in our DFT code, on a perfect, fully ordered crystal, which may really be disordered, or stable only at another pressure or temperature. The main method, r²SCAN, relaxed it at 0 K within its space group, and searched its primitive cell for a lower electronic or magnetic state. Its Fermi surface is in r²SCAN, PBEsol, LAK (the meta-GGA of Lebeda, Aschebrock and Kümmel), HSE06 and r²SCAN with spin–orbit coupling, all from that structure and any moments, with no further search. Spin–orbit coupling is left out unless it's named. The interpolated bands were cut into sheets at a row of energies, for a thermal mean at 295 K, and Chambers's formula was summed over the electrons' semiclassical orbits on them, without magnetic breakdown. Except in any section on phonons, the scattering isn't calculated. Every state is assumed to have either the same mean free path λ or the same relaxation time, whose size then cancels from the weak-field Hall coefficient. In r²SCAN, PBEsol, LAK, HSE06 and r²SCAN with spin–orbit coupling the sheets are the program's coarser ones, since the run with the usual ones failed. The Hall tensors for assumed scattering in r²SCAN, PBEsol, LAK, HSE06 and r²SCAN with spin–orbit coupling, at 295 K, and any bands' parts of them, come instead from further runs, in which our own code summed the weak-field limit of Chambers's formula over the sheets' triangles, with no orbits. Those sheets were cut at the usual accuracy, though in PBEsol, HSE06 and r²SCAN with spin–orbit coupling without the program's optional refinement.", "definitions": "The Hall tensor R is that of E = (R B) × J, and is negative for electrons. Its mean is a third of its trace. The Hall density is 1/|eR|, from that mean, and counts the carriers only for a single round pocket. ρλ is the resistivity times an equal path, and its mean is that of the mean conductivity. The Hall mobility is the size of the mean R over the mean resistivity, so in an anisotropic metal it mixes directions. It's left out where the anisotropy is extreme, or puts it above the mobility for every choice of axes. The ballistic conductance is per area of the named plane. x lies along a, y in the plane of a and b, and z at right angles to both.", "tests": "Our tests, as shares of a Hall tensor's largest component (or of 0.5e-10 m³/C, if that is more), for assumed scattering: in the main method, finer meshes and sheets moved about 4,000 metals' tensors at 0 K by a median 0.3%, about one in 100 by over 10%, and the worst by 56%. Our own sum over the triangles stands in for the orbits where the usual sheets failed, where ρλ differs over tenfold between directions, or where the tensors at 0 and 295 K lie very far apart. In PBEsol, VASP with BoltzTraP2 repeated 131 cells of up to 8 atoms within a median 2.5% for equal paths and 5% for equal times, though a tenth were over about 20% off, and the worst 73%. The finer settings moved the mean transverse magnetoresistance at 100 T nm by a median 0.3% of itself and up to 20%, where it's over 0.001%. HSE06's k-mesh is twice as coarse as the others', and neither it nor the phonons' meshes were tested.", "lab_check": "Our Hall coefficients missed their lab check, which was fixed beforehand for equal paths. In 15 nonmagnetic compounds at room temperature, two of them silicides and none an aluminide, the main method's differed from the measured ones by a median 59%, with one sign wrong, and 5 of 14 elements' signs were wrong too. For equal times the compounds' differed by 57%, with no sign wrong. With the phonons' own scattering they differed by 39%, with no sign wrong, in the 14 that gave a value. Most of the measurements are of films or were read off figures, and three doubtful ones were left out. Other studies of three of our worst misses, which we looked for only afterwards, differ from those used by up to tenfold and lie nearer to ours, so these figures may overstate our errors up to twofold.", "series": ["The Au–Ca system: Hall coefficients", "Crystals in I4/mcm with 2+8 Ca and 2+4 X in the primitive cell: Hall coefficients"], "doubts": ["Some of these results are doubtful; see the notes after them."], "with_the_phonons'_scattering": "Its phonons weren't calculated, so its stability is unchecked too.", "Hall_coefficient_at_295_K_for_assumed_scattering_1e-10_m3_C": {"r²SCAN": {"equal_mean_free_paths": {"field along a": -9.86, "field along c": 1.36, "mean": -6.12}, "equal_relaxation_times": {"field along a": -11.6, "field along c": -1.43, "mean": -8.22}}, "PBEsol": {"equal_mean_free_paths": {"field along a": -10.5, "field along c": 1.55, "mean": -6.5}, "equal_relaxation_times": {"field along a": -11.1, "field along c": -0.133, "mean": -7.44}}, "LAK": {"equal_mean_free_paths": {"field along a": -8.34, "field along c": 1.39, "mean": -5.1}, "equal_relaxation_times": {"field along a": -10.2, "field along c": -2.12, "mean": -7.49}}, "HSE06": {"equal_mean_free_paths": {"field along a": -9.79, "field along c": 1.06, "mean": -6.17}, "equal_relaxation_times": {"field along a": -11.4, "field along c": -3.07, "mean": -8.64}}, "r²SCAN with spin–orbit coupling": {"equal_mean_free_paths": {"field along a": -8.84, "field along c": 3.33, "mean": -4.78}, "equal_relaxation_times": {"field along a": -12.7, "field along c": -1.15, "mean": -8.83}}}, "its_mean_for_equal_paths": {"sign": "All 5 methods with a value have it negative, though they share that assumption.", "range_across_methods_1e-10_m3_C": 1.72, "as_percent_of_their_mean_size": 30.0}, "from_that_mean": {"r²SCAN": {"sign": "as of electrons", "Hall_density_1e22_per_cm3": 1.02, "Hall_density_per_atom": 0.283, "Hall_mobility_for_each_nm_of_path_cm2_V_s": 2.57}, "PBEsol": {"sign": "as of electrons", "Hall_density_1e22_per_cm3": 0.96, "Hall_density_per_atom": 0.266, "Hall_mobility_for_each_nm_of_path_cm2_V_s": 2.71}, "LAK": {"sign": "as of electrons", "Hall_density_1e22_per_cm3": 1.22, "Hall_density_per_atom": 0.34, "Hall_mobility_for_each_nm_of_path_cm2_V_s": 2.2}, "HSE06": {"sign": "as of electrons", "Hall_density_1e22_per_cm3": 1.01, "Hall_density_per_atom": 0.28, "Hall_mobility_for_each_nm_of_path_cm2_V_s": 2.66}, "r²SCAN with spin–orbit coupling": {"sign": "as of electrons", "Hall_density_1e22_per_cm3": 1.31, "Hall_density_per_atom": 0.362, "Hall_mobility_for_each_nm_of_path_cm2_V_s": 1.51}}, "by_band_in_r²SCAN_for_equal_paths": {"about": "The bands near the Fermi level, upwards in energy, but for those with next to no part. Two that a screw axis sticks together on a face of the zone count as one.", "bands": [{"percent_of_the_conductivity": 0.1, "part_of_the_mean_Hall_coefficient_1e-10_m3_C": 0.158}, {"percent_of_the_conductivity": 4.5, "part_of_the_mean_Hall_coefficient_1e-10_m3_C": 2.38}, {"percent_of_the_conductivity": 39.1, "part_of_the_mean_Hall_coefficient_1e-10_m3_C": 2.34}, {"percent_of_the_conductivity": 47.4, "part_of_the_mean_Hall_coefficient_1e-10_m3_C": -4.64}, {"percent_of_the_conductivity": 8.9, "part_of_the_mean_Hall_coefficient_1e-10_m3_C": -6.34}, {"percent_of_the_conductivity": 0.0, "part_of_the_mean_Hall_coefficient_1e-10_m3_C": -0.012}]}, "magnetoresistance": {"about": "The rise of the resistivity in a field, in % and to no finer than 0.001, for equal paths. It depends only on the field times the path. A mean is over fields and currents along x, y and z. These values have no lab check.", "transverse_mean": {"r²SCAN": {"100 T nm": 6.4, "1000 T nm": 110.0}, "PBEsol": {"100 T nm": 6.4, "1000 T nm": 110.0}, "LAK": {"100 T nm": 6.7, "1000 T nm": 110.0}, "HSE06": {"100 T nm": 6.9, "1000 T nm": 110.0}, "r²SCAN with spin–orbit coupling": {"100 T nm": 4.3, "1000 T nm": 94.0}}, "longitudinal_mean": {"r²SCAN": {"100 T nm": 3.4, "1000 T nm": 41.0}, "PBEsol": {"100 T nm": 3.3, "1000 T nm": 38.0}, "LAK": {"100 T nm": 3.7, "1000 T nm": 44.0}, "HSE06": {"100 T nm": 3.5, "1000 T nm": 41.0}, "r²SCAN with spin–orbit coupling": {"100 T nm": 2.0, "1000 T nm": 30.0}}, "in_r²SCAN_at_100_T_nm": {"field along x": {"current along x": 3.8, "current along y": 5.6, "current along z": 6.4}, "field along y": {"current along x": 5.6, "current along y": 3.8, "current along z": 6.4}, "field along z": {"current along x": 7.3, "current along y": 7.3, "current along z": 2.7}}}, "Fermi_surface": {"r²SCAN": {"rho_lambda_1e-16_ohm_m2": {"along a": 23.0, "along c": 25.6, "mean": 23.8}, "mean_speed_1e5_m_s": 4.35, "ballistic_conductance_1e15_S_m2": {"(001)": 0.292, "(100)": 0.315, "(110)": 0.32, "(101)": 0.316, "(111)": 0.322}}, "PBEsol": {"rho_lambda_1e-16_ohm_m2": {"along a": 22.6, "along c": 27.1, "mean": 24.0}, "mean_speed_1e5_m_s": 4.15, "ballistic_conductance_1e15_S_m2": {"(001)": 0.28, "(100)": 0.319, "(110)": 0.32, "(101)": 0.316, "(111)": 0.322}}, "LAK": {"rho_lambda_1e-16_ohm_m2": {"along a": 22.7, "along c": 24.3, "mean": 23.2}, "mean_speed_1e5_m_s": 4.45, "ballistic_conductance_1e15_S_m2": {"(001)": 0.306, "(100)": 0.321, "(110)": 0.327, "(101)": 0.323, "(111)": 0.329}}, "HSE06": {"rho_lambda_1e-16_ohm_m2": {"along a": 22.5, "along c": 24.8, "mean": 23.2}, "mean_speed_1e5_m_s": 5.24, "ballistic_conductance_1e15_S_m2": {"(001)": 0.3, "(100)": 0.32, "(110)": 0.328, "(101)": 0.323, "(111)": 0.33}}, "r²SCAN with spin–orbit coupling": {"rho_lambda_1e-16_ohm_m2": {"along a": 30.9, "along c": 33.3, "mean": 31.7}, "mean_speed_1e5_m_s": 3.46, "ballistic_conductance_1e15_S_m2": {"(001)": 0.222, "(100)": 0.233, "(110)": 0.24, "(101)": 0.236, "(111)": 0.243}}}, "at_0_K": {"Hall_coefficient_1e-10_m3_C": {"r²SCAN": {"equal_mean_free_paths": {"field along a": -5.66, "field along c": 1.36, "mean": -3.32}, "equal_relaxation_times": {"field along a": -12.3, "field along c": -1.94, "mean": -8.82}}}, "largest_change_of_a_component_with_finer_meshes_and_sheets_in_r²SCAN": {"equal_mean_free_paths": {"1e-10_m3_C": 0.033, "percent_of_the_largest_component": 0.6}, "equal_relaxation_times": {"1e-10_m3_C": 0.019, "percent_of_the_largest_component": 0.2}}}, "copper_calculated_likewise": {"Hall_coefficient_at_295_K_1e-10_m3_C": {"with_the_phonons'_scattering": {"r²SCAN": -0.399, "PBEsol": -0.389, "RPBE": -0.477}, "equal_mean_free_paths": {"r²SCAN": -0.357, "PBEsol": -0.358, "LAK": -0.35, "HSE06": -0.375}, "equal_relaxation_times": {"r²SCAN": -0.452, "PBEsol": -0.453, "LAK": -0.444, "HSE06": -0.472}}, "transverse_magnetoresistance_at_100_T_nm_percent": {"r²SCAN": 0.027, "PBEsol": 0.027, "LAK": 0.027, "HSE06": 0.028}}, "structure_in_r²SCAN": {"conventional_cell": {"lengths_A": [7.8063, 7.8063, 14.5673], "angles_deg": [90.0, 90.0, 90.0]}, "primitive_vectors_A": [[-3.9032, 3.9032, 7.2837], [3.9032, -3.9032, 7.2837], [3.9032, 3.9032, -7.2837]], "fractional_sites": [["Ca", 0.0, 0.0, 0.0], ["Ca", 0.5, 0.5, 0.0], ["Ca", 0.8144, 0.3144, 0.8406], ["Ca", 0.4738, 0.9738, 0.1594], ["Ca", 0.3144, 0.4738, 0.5], ["Ca", 0.9738, 0.8144, 0.5], ["Ca", 0.0262, 0.1856, 0.5], ["Ca", 0.6856, 0.5262, 0.5], ["Ca", 0.5262, 0.0262, 0.8406], ["Ca", 0.1856, 0.6856, 0.1594], ["Au", 0.25, 0.25, 0.0], ["Au", 0.75, 0.75, 0.0], ["Au", 0.8711, 0.3711, 0.2423], ["Au", 0.1289, 0.6289, 0.7577], ["Au", 0.3711, 0.1289, 0.5], ["Au", 0.6289, 0.8711, 0.5]]}, "notes_on_the_results": {"doubts": ["In HSE06 the program warned of a possible lower state, with a gap or unpaired spins, though true metals can get that warning too. None was searched for.", "For a field along at least one axis, the Hall coefficient's sign depends on the scattering."]}, "run_times": ["r²SCAN relaxation of the crystal, with a search for lower electronic states, in our DFT code (16 atoms): 1,771 s on 32 vCPUs (Intel Xeon).", "r²SCAN Fermi sheets at 295 K, with their orbits in a magnetic field, in our DFT code, in which at least one calculation stopped for want of memory: 151 s on 16 vCPUs (Intel Xeon).", "r²SCAN Fermi sheets at 295 K, with their orbits in a magnetic field, in our DFT code (16 atoms): 313 s on 16 vCPUs (AMD EPYC).", "r²SCAN Fermi sheets at 0 K, with their orbits in a magnetic field, in our DFT code, 2 runs (16 atoms): 75 to 263 s each on 16 vCPUs (AMD EPYC, Intel Xeon).", "PBEsol Fermi sheets at 295 K, with their orbits in a magnetic field, in our DFT code, in which at least one calculation stopped for want of memory: 134 s on 16 vCPUs (AMD EPYC).", "PBEsol Fermi sheets at 295 K, with their orbits in a magnetic field, in our DFT code (16 atoms): 164 s on 16 vCPUs (AMD EPYC).", "LAK Fermi sheets at 295 K, with their orbits in a magnetic field, in our DFT code, in which at least one calculation stopped for want of memory: 199 s on 16 vCPUs (Intel Xeon).", "LAK Fermi sheets at 295 K, with their orbits in a magnetic field, in our DFT code (16 atoms): 225 s on 16 vCPUs (Intel Xeon).", "HSE06 Fermi sheets at 295 K, with their orbits in a magnetic field, in our DFT code, in which at least one calculation stopped for want of memory: 283 s on 16 vCPUs (AMD EPYC).", "HSE06 Fermi sheets at 295 K, with their orbits in a magnetic field, in our DFT code (16 atoms): 185 s on 16 vCPUs (AMD EPYC).", "r²SCAN with spin–orbit coupling Fermi sheets at 295 K, with their orbits in a magnetic field, in our DFT code, in which at least one calculation stopped for want of memory: 469 s on 16 vCPUs (AMD EPYC).", "r²SCAN with spin–orbit coupling Fermi sheets at 295 K, with their orbits in a magnetic field, in our DFT code (16 atoms): 185 s on 16 vCPUs (AMD EPYC).", "r²SCAN Fermi sheets at 295 K, for the sum over their triangles, in our DFT code, in which at least one calculation stopped for want of memory: 88 s on 16 vCPUs (AMD EPYC).", "r²SCAN Fermi sheets at 295 K, for the sum over their triangles, in our DFT code (16 atoms): 2,037 s on 32 vCPUs (Intel Xeon).", "PBEsol Fermi sheets at 295 K, for the sum over their triangles, in our DFT code, in which at least one calculation stopped for want of memory: 177 s on 16 vCPUs (AMD EPYC).", "PBEsol Fermi sheets at 295 K, for the sum over their triangles, in our DFT code (16 atoms): 327 s on 32 vCPUs (AMD EPYC).", "LAK Fermi sheets at 295 K, for the sum over their triangles, in our DFT code, in which at least one calculation stopped for want of memory, 2 runs: 163 to 180 s each on 16 vCPUs (AMD EPYC, Intel Xeon).", "LAK Fermi sheets at 295 K, for the sum over their triangles, in our DFT code, 2 runs (16 atoms): 299 to 744 s each on 32 vCPUs (AMD EPYC, Intel Xeon).", "HSE06 Fermi sheets at 295 K, for the sum over their triangles, in our DFT code, in which at least one calculation stopped for want of memory: 339 s on 16 vCPUs (Intel Xeon).", "HSE06 Fermi sheets at 295 K, for the sum over their triangles, in our DFT code (16 atoms): 124 s on 32 vCPUs (AMD EPYC).", "r²SCAN with spin–orbit coupling Fermi sheets at 295 K, for the sum over their triangles, in our DFT code, in which at least one calculation stopped for want of memory: 263 s on 16 vCPUs (AMD EPYC).", "r²SCAN with spin–orbit coupling Fermi sheets at 295 K, for the sum over their triangles, in our DFT code (16 atoms): 327 s on 32 vCPUs (Intel Xeon)."]}